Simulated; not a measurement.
{"formula": "SrMgAsF", "space_group": "P4/nmm", "property": "surface energy and band edges", "of": {"face": "(1 0 1)", "termination": "As, with MgF at 0.67 Å beneath it as cut"}, "method": {"name": "r²SCAN on a slab, with HSE06 for the band edges that are marked so", "program": "dft", "known_error": "In our tests on ten faces, ionisation energies were on average 0.4 eV off in HSE06 and 0.8 in r²SCAN, and up to 1.1 and 1.7 too low (MgO), and seven faces' affinities 0.3 and 0.4 eV off on average, and up to 0.9 and 1.2; the surface energy is untested."}, "notes": ["The band edges are the crystal's own, and leave out the face's states in the gap.", "The cut breaks 9.3 Sr–As (3.45 Å), 4.6 Mg–As (2.66 Å) and 4.6 Sr–F (2.50 Å) bonds per nm², for the two new faces together.", "The slab is bare and stoichiometric. A learned potential (PET-OMat) chose its cut and starting positions, from which r²SCAN relaxed it, with its middle held. A reconstruction may have been missed.", "The remaining notes are on the crystal's structure and ground state.", "The gap in r²SCAN is typically 20 to 30% too narrow, by our tests."], "values": {"surface_energy_J_per_m2": 0.79, "ionisation_energy_eV": 5.11, "electron_affinity_eV": 3.17, "ionisation_energy_hse06_eV": 5.3, "electron_affinity_hse06_eV": 3.14, "gap_at_face_eV": 1.59, "filled_surface_states_above_valence_top_eV": 0.36, "tensile_surface_stress_averaged_over_directions_N_per_m": 0.4, "outer_atoms_move_out_from_slab_middle_A": {"As": 0.05}}, "structure": {"origin_choice": 2, "cell": {"a": 4.261, "c": 9.153}, "sites": [["Sr", "2c", 0.25, 0.25, 0.3567], ["Mg", "2a", 0.75, 0.25, 0], ["As", "2c", 0.25, 0.25, 0.8263], ["F", "2b", 0.75, 0.25, 0.5]], "relaxed_in": "r²SCAN", "starting_structure": "a calculated one, made by putting other elements into a structure from the Materials Project or the Crystallography Open Database and relaxing it with the learned potential PET-OMat", "slab": {"atoms": 40, "thickness_A": 19.3, "surface_cell": {"a": 4.26, "b": 10.1, "gamma": 90.0}}}, "ground_state": {"method": "r²SCAN", "program": "dft", "energy_above_hull_meV_per_atom": 19, "magnetic_order": "none"}, "notes_on_the_results": {"notes": ["Another cut of this face gives 0.74 J/m²."]}, "run_times": {"this_property": ["The learned potential PET-OMat, first guess at the structure, which DFT may not use (8 atoms): 8 s on 4 vCPUs (Intel Xeon).", "The learned potential PET-OMat, screening and relaxations of candidate slabs, 3 runs (at most 128 atoms): from 34 s (1 face) to 2.7 min (12 faces) on 16 vCPUs (Intel Xeon), summing to 3.9 min.", "r²SCAN relaxation in a fixed cell, 8 runs (8 k-points, cell with vacuum): from 13 s (24 atoms, 5 steps) to 31 s (40 atoms, 5 steps) on 16 vCPUs, summing to 3.0 min.", "r²SCAN single point, 11 runs: from 6 s (8 atoms, 70 k-points) to 36 s (32 atoms, 10 k-points, cell with vacuum) on 4 vCPUs (AMD EPYC), summing to 3.6 min.", "r²SCAN single point, 4 runs (cell with vacuum): from 17 s (40 atoms, 10 k-points) to 26 s (48 atoms, 10 k-points) on 16 vCPUs (AMD EPYC), summing to 86 s.", "r²SCAN single point with band energies, 4 runs (bands at 21 k-points, cell with vacuum): from 38 s (40 atoms, 10 k-points) to 48 s (48 atoms, 10 k-points) on 16 vCPUs (AMD EPYC), summing to 2.8 min.", "r²SCAN single point with band energies, 2 runs (8 atoms, bands at 1 k-point): 4 s (75 k-points) and 5 s (64 k-points) on 4 vCPUs (AMD EPYC).", "HSE06 single point with band energies (8 atoms, 64 k-points, bands at 1 k-point): 17 s on 16 vCPUs (AMD EPYC).", "HSE06 single point, 4 runs (cell with vacuum): from 30 s to 37 s (both of those: 24 atoms, 6 k-points) on 16 vCPUs (AMD EPYC), summing to 2.2 min.", "Together these used 3.9 vCPU-hours.", "These runs were for 4 cuts of its faces together."]}}